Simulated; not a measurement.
{"formula": "K2C4O2S2·2H2O", "space_group": "P2_1/c", "property": "band gap under pressure", "method": {"name": "r²SCAN+rVV10, from cells of slightly less and more volume with the shape and atoms relaxed, at 0 K", "program": "dft", "known_error": "In our tests of r²SCAN on nine mostly stiff crystals without moments, the gap's dE/d ln V was on average 1.0 eV from the measured one and its dE/dP 7 meV per GPa, though a soft crystal's error per GPa can be many times that."}, "notes": ["The remaining notes are on the crystal's structure and ground state.", "The gap in r²SCAN+rVV10 is typically 20 to 30% too narrow, by our tests."], "structure": {"cell": {"a": 7.243, "b": 8.285, "c": 8.076, "beta": 112.66}, "sites": [["K", "4e", 0.1242, 0.1564, 0.2306], ["H", "4e", 0.1913, 0.5636, 0.0744], ["H", "4e", 0.2168, 0.7614, 0.6358], ["C", "4e", 0.3495, 0.0246, 0.9608], ["C", "4e", 0.4967, 0.0455, 0.8788], ["O", "4e", 0.1155, 0.6626, 0.0622], ["O", "4e", 0.1697, 0.056, 0.9157], ["S", "4e", 0.4953, 0.1161, 0.6847]], "relaxed_in": "r²SCAN+rVV10", "starting_structure": "a calculated one from the Materials Cloud three-dimensional crystals database, as copied in the data set Massive Atomic Diversity"}, "values": {"gap_slope_with_pressure_meV_per_GPa": -223, "gap_slope_with_log_volume_eV": 3.85, "least_direct_gap_slope_with_log_volume_eV": 3.85, "hydrostatic_bulk_modulus_GPa": 17.2}, "ground_state": {"method": "r²SCAN+rVV10", "program": "dft", "energy_above_hull_meV_per_atom": 180, "band_gap_eV": 1.51, "magnetic_order": "none"}, "notes_on_the_results": {"notes": ["With 2% less and more volume (steps of 0.02 in ln V), and the shape and atoms relaxed, the pressure changes by +0.37 and −0.32 GPa, which is a bulk modulus of 17.2 GPa. Each 1% of volume changes a by 0.19%, b by 0.42% and c by 0.43%, and the angles too.", "The r²SCAN+rVV10 gap changes by −79 meV when squeezed and by +75 meV when stretched, so dE/d ln V is 3.85 eV and dE/dP is −223.5 meV per GPa.", "The gap stays direct, so the least direct gap has nearly the same slope."]}, "run_times": {"this_property": ["r²SCAN+rVV10 relaxation in a fixed cell, 9 runs (32 atoms, 90 k-points): from 16 s (4 steps) to 38 s (8 steps) on 16 vCPUs, summing to 4.3 min.", "r²SCAN+rVV10 single point with band energies, 3 runs (32 atoms, 24 k-points, bands at 37 k-points): 9 to 11 s each on 16 vCPUs (AMD EPYC), summing to 29 s.", "Together these used 76 vCPU-minutes."]}}